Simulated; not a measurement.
{"formula": "C5H4NI", "space_group": "Fdd2", "property": "relaxed structure and formation energy", "method": {"name": "r²SCAN+rVV10", "program": "dft", "known_error": "On molecular and organic crystals with hydrogen in our tests, none with a Hubbard U, it put 14 formation energies 0.1 eV per atom below their measured enthalpies, and made volumes 5% too small, on average. Its competing phases and elements may have used any of our builds. Put on one zero, their energies agreed within 0.13 meV per atom in nine of ten, but about one magnetic run in fifty ended in another state."}, "notes": ["The values with spin–orbit coupling rest on a further run, with no atom moved. All the others leave it out.", "The hull is built from a list of measured and predicted phases of these elements, in the same method. Most of those were relaxed by a learned potential and then loosely by DFT, which in a few left the potential's cell as it was.", "The formation energy leaves out zero-point energy, which matters with so much hydrogen.", "The cohesive energy is relative to free atoms, and not to free molecules.", "An organic compound can lie far above the hull and still keep, since its bonds change only over high barriers.", "A label such as C1 counts that element's sites, in the structure's order.", "The formation energy is relative to graphite, H₂ molecules, N₂ molecules and solid I₂.", "Our list of phases has no other structure of this formula, so none was compared.", "In a crystal of molecules, the gap in r²SCAN+rVV10 was typically 35 to 45% narrower than by G₀W₀ in our tests."], "structure": {"cell": {"a": 10.244, "b": 13.989, "c": 7.812}, "sites": [["C", "8a", 0, 0, 0], ["C", "16b", 0.1054, 0.0265, 0.7319], ["C", "16b", 0.1103, 0.0283, 0.9096], ["H", "16b", 0.0515, 0.3017, 0.2235], ["H", "16b", 0.06, 0.2984, 0.9082], ["N", "8a", 0, 0, 0.6432], ["I", "8a", 0, 0, 0.2696]], "relaxed_in": "r²SCAN+rVV10", "before_relaxation": {"source": "a measured one from the Crystallography Open Database", "space_group": "Fdd2", "cell": {"a": 10.39, "b": 14.394, "c": 7.884}, "sites": [["C", "8a", 0, 0, 0], ["C", "16b", 0.1016, 0.0278, 0.7362], ["C", "16b", 0.1078, 0.0298, 0.9119], ["H", "16b", 0.0672, 0.3008, 0.2194], ["H", "16b", 0.0744, 0.2977, 0.9255], ["N", "8a", 0, 0, 0.6453], ["I", "8a", 0, 0, 0.2664]]}}, "values": {"formation_energy_eV_per_atom": 0.078, "energy_above_hull_meV_per_atom": 351, "cohesive_energy_eV_per_atom": 4.84, "band_gap_eV": 3.78, "gap_is_direct": false, "least_direct_gap_eV": 3.84, "density_g_per_cm3": 2.43, "volume_Å3_per_atom": 12.72, "magnetic_order": "none", "formation_energy_with_spin_orbit_eV_per_atom": 0.08, "band_gap_with_spin_orbit_eV": 3.71, "least_direct_gap_with_spin_orbit_eV": 3.73, "dimensions_of_bonding": 0, "is_polar": true, "nearest_neighbours_Å": {"C–H": 1.08, "C–N": 1.34, "C–C": 1.39, "C–I": 2.11}, "neighbours": {"C1": "2 C at 1.39 Å (119° apart) and 1 I at 2.11 Å", "C2": "1 H at 1.09 Å, 1 N at 1.34 Å and 1 C at 1.39 Å (N–C–C 124°)", "C3": "1 H at 1.08 Å and 2 C at 1.39 Å (C–C–C 118°)", "H1 and H2": "1 C at 1.08 to 1.09 Å", "N": "2 C at 1.34 Å (117° apart)", "I": "1 C at 2.11 Å"}, "lowest_mixture_of_other_formulas": [{"formula": "NH4I", "space_group": "P4/nmm", "share_of_atoms": 0.545, "formation_energy_eV_per_atom": -0.499, "structure_is_from": "the Materials Project"}, {"formula": "C", "share_of_atoms": 0.455}], "energy_above_that_mixture_meV_per_atom": 351}, "measured": ["Measured at 143 K: a = 10.390 Å, b = 14.394 Å and c = 7.884 Å (Ahrens and Jones, Acta Crystallographica C, 1999; COD 2008754). The relaxed volume is 5.0% smaller. In the measured cell, the relaxed fractional coordinates put every atom but H within 0.05 Å of its measured place, and every H within 0.20 Å. A measured place of H is often rough, above all where it was found with X-rays, which hardly see H and put it too near the atom that it is bonded to.", "Measured: volume 13.40 Å³/atom (143 K, diffraction)."], "notes_on_the_results": {"notes": ["DFT reaches this structure both by itself and after a learned potential has taken the relaxation's first steps. No distortion of lower symmetry was looked for, except any that an order of spins or orbitals brings, so the crystal may be unstable against one.", "Its volume ends 5% smaller than in the measured structure from which it began. The calculation leaves out thermal and zero-point expansion.", "The strongest bonds, judged by their lengths, form separate C₅H₄NI groups, and the shortest contact between those is H–H at 2.31 Å. Between atoms other than H it is N–I at 2.92 Å.", "The relaxed crystal is itself among the listed phases, and the Materials Project or the COD lists a sample in its space group.", "No moments survive from a start with parallel spins.", "The band gap is indirect, from the zone-boundary point k = (1, 0, 0) to a point near k = (0.37, 0.19, 0.51). The least direct gap lies at a point near k = (0.17, 0.06, 0.54). Here k is in the reciprocal axes of the conventional cell."]}, "run_times": {"relaxation_and_ground_state": ["The learned potential PET-MAD, first guess at the structure, which DFT may not use (22 atoms): 15 s on 4 vCPUs (AMD EPYC).", "r²SCAN+rVV10 single point, 2 runs (22 atoms): 9 s (3×3×3 k-mesh) and 18 s (32 k-points, spin-polarised) on 4 vCPUs (AMD EPYC).", "r²SCAN+rVV10 single point (22 atoms, 45 k-points, spin-polarised): 10 s on 16 vCPUs (AMD EPYC).", "r²SCAN+rVV10 relaxation, 5 runs (22 atoms): from 7 s (144 k-points, 2 steps) to 15 s (32 k-points, 11 steps) on 16 vCPUs (AMD EPYC), summing to 51 s.", "r²SCAN+rVV10 single point with band energies, 4 runs (22 atoms, 45 k-points): from 8 s (bands at 34 k-points) to 13 s (bands at 65 k-points) on 16 vCPUs (AMD EPYC), summing to 38 s.", "r²SCAN+rVV10+SOC single point with band energies (22 atoms, 3×3×3 k-mesh, bands at 14 k-points): 10 s on 16 vCPUs (AMD EPYC).", "Together these used 32 vCPU-minutes."]}}